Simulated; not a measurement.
{"formula": "Na2TlNbBr8", "space_group": "P-1", "property": "relaxed structure and formation energy", "method": {"name": "r²SCAN+rVV10", "program": "our DFT code"}, "notes": ["The values with spin–orbit coupling rest on a further run, with no atom moved. All the others leave it out. In our tests on six compounds, our DFT code and VASP differed by 0.01 eV per atom on average in the coupling's effect on the formation energy.", "The hull is built from a list of measured and predicted phases of these elements, in the same method. Most of those were relaxed by a learned potential and then loosely by DFT, which in a few left the potential's cell as it was.", "In our tests the cohesive energies of 22 transition metals missed by 0.4 eV per atom on average, and a compound carries its elements' errors in proportion.", "Without spin–orbit coupling, which lowers free atoms of Tl, Pb, Bi and Po, the cohesive energy is too high.", "A label such as Br1 counts that element's sites, in the structure's order.", "Our list of phases has no other structure of this formula, so none was compared."], "caution": "Some of these results are doubtful; see the notes after them.", "values": {"formation_energy_eV_per_atom": -1.197, "energy_above_hull_meV_per_atom": 78, "cohesive_energy_eV_per_atom": 3.13, "band_gap_eV": 0.76, "gap_is_direct": true, "least_direct_gap_eV": 0.76, "density_g_per_cm3": 4.59, "volume_Å3_per_atom": 29.59, "magnetic_order": "none", "formation_energy_with_spin_orbit_eV_per_atom": -1.181, "band_gap_with_spin_orbit_eV": 0.73, "least_direct_gap_with_spin_orbit_eV": 0.73, "dimensions_of_bonding": 3, "is_polar": false, "nearest_neighbours_Å": {"Nb–Br": 2.51, "Na–Br": 2.81, "Tl–Br": 3.15}, "neighbours": {"Na": "7 Br at 2.81 to 3.45 Å [1 more Br at 4.07 Å]", "Tl": "6 Br (2 at 3.15, 2 at 3.31 and 2 at 3.37 Å) [2 more Br at 3.93 Å]", "Nb": "6 Br (2 at 2.51, 2 at 2.52 and 2 at 2.56 Å) [NbBr₆ octahedron]", "Br1 and Br2": "1 Nb at 2.52 to 2.56 Å, 1 Na at 3.07 to 3.18 Å and 1 Tl at 3.31 to 3.37 Å", "Br3": "3 Na (1 at 2.81, 1 at 2.98 and 1 at 3.45 Å) and 1 Tl at 3.15 Å", "Br4": "1 Nb at 2.51 Å and 2 Na at 3.16 and 3.23 Å"}, "lowest_mixture_of_other_formulas": [{"formula": "TlNbBr6", "space_group": "C2/c", "share_of_atoms": 0.667, "formation_energy_eV_per_atom": -1.011, "structure_is_from": "Alexandria"}, {"formula": "NaBr", "space_group": "Fm-3m", "share_of_atoms": 0.333, "formation_energy_eV_per_atom": -1.8, "structure_is_from": "the Materials Project"}], "energy_above_that_mixture_meV_per_atom": 78}, "structure": {"cell": {"a": 6.296, "b": 6.896, "c": 9.099, "alpha": 90.95, "beta": 113.45, "gamma": 100.13}, "sites": [["Na", "2i", 0.1898, 0.5271, 0.8051], ["Tl", "1a", 0, 0, 0], ["Nb", "1b", 0, 0, 0.5], ["Br", "2i", 0.2203, 0.8482, 0.3643], ["Br", "2i", 0.3164, 0.9715, 0.7789], ["Br", "2i", 0.299, 0.4322, 0.1222], ["Br", "2i", 0.2222, 0.339, 0.4981]], "relaxed_in": "r²SCAN+rVV10", "before_relaxation": {"source": "a calculated one from the Alexandria database", "space_group": "P-1", "cell": {"a": 5.995, "b": 7.94, "c": 9.082, "alpha": 99.8, "beta": 96.83, "gamma": 96.34}, "sites": [["Na", "2i", 0.2164, 0.5123, 0.832], ["Tl", "1a", 0, 0, 0], ["Nb", "1b", 0, 0, 0.5], ["Br", "2i", 0.2048, 0.8555, 0.2945], ["Br", "2i", 0.2522, 0.8825, 0.6992], ["Br", "2i", 0.2566, 0.3861, 0.1089], ["Br", "2i", 0.281, 0.2735, 0.5376]]}}, "notes_on_the_results": {"notes": ["DFT reaches this structure both by itself and after a learned potential has taken the relaxation's first steps. No distortion of lower symmetry was looked for, except any that an order of spins or orbitals brings, so the crystal may be unstable against one.", "The crystal's relaxation moved far from the starting structure.", "Through its 7 Br, Na shares edges with 3 Na, 2 Tl and 2 Nb, and corners with 2 Na and 1 Tl. Through its 6 Br, Tl shares edges with 4 Na and 2 Nb, and corners with 2 Na. Through its 6 Br, Nb shares edges with 4 Na and 2 Tl.", "The formation energy is relative to bcc Na, hcp Tl, bcc Nb and solid Br₂.", "No moments survive from a start with parallel spins.", "The band gap is direct, at the zone-boundary point k = (0, 0, 0.5). Here k is in the reciprocal axes of the conventional cell.", "At its size, the gap in r²SCAN+rVV10 is typically 20 to 40% too narrow, by our tests, and can be under half the real one."], "on_the_method": {"known_error": "On compounds with a large volume per atom in our tests, it missed measured formation enthalpies by 0.06 eV per atom and volumes by 1.7% on average. Its competing phases and elements may have used any of our builds. Put on one zero, their energies agreed within 0.13 meV per atom in nine of ten, but about one magnetic run in fifty ended in another state."}}, "run_times": {"relaxation_and_ground_state": ["The learned potential PET-MAD, first guess at the structure, which DFT may not use (12 atoms): 13 s on 4 vCPUs (AMD EPYC).", "Our DFT code, r²SCAN+rVV10 single point, 4 runs (12 atoms): from 4 s (24 k-points, spin-polarised) to 7 s (144 k-points) on 16 vCPUs (AMD EPYC), summing to 21 s.", "Our DFT code, r²SCAN+rVV10 single point (12 atoms, 45 k-points): 8 s on 4 vCPUs (AMD EPYC).", "Our DFT code, r²SCAN+rVV10 relaxation, 5 runs (12 atoms): from 5 s (60 k-points, 2 steps) to 13 s (60 k-points, 12 steps) on 16 vCPUs (AMD EPYC), summing to 39 s.", "Our DFT code, r²SCAN+rVV10 single point with band energies, 3 runs (12 atoms, 75 k-points): from 6 s (bands at 46 k-points) to 7 s (bands at 194 k-points) on 16 vCPUs (AMD EPYC), summing to 19 s.", "Our DFT code, r²SCAN+rVV10+SOC single point with band energies (12 atoms, 45 k-points, bands at 10 k-points): 11 s on 16 vCPUs (AMD EPYC).", "Together these used 25 vCPU-minutes."]}}